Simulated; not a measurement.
{"formula": "Cs2SnI4Br2", "space_group": "C2/m", "property": "effective masses", "method": {"name": "r²SCAN+rVV10 without spin–orbit coupling or phonons, as the bare bands' conductivity masses, averaged over each edge's carriers at 300 K", "program": "The DFT code and BoltzTraP2 26.3.1"}, "notes": ["A carrier's mass is the harmonic mean over directions.", "The distance to the next band is the least at one k-point, among the states within 0.1 eV of the edge.", "Spin–orbit coupling on its heavy atoms can change the masses markedly."], "caution": "Some of these results are doubtful; see the notes after them.", "values": {"electron_mass_mₑ": 0.3, "electron_masses_by_direction_mₑ": {"along b": 0.26, "along c": 0.27, "normal to the bc plane": 0.39}, "electron_density_of_states_mass_mₑ": 0.29, "effective_density_of_conduction_states_at_300_K_per_cm3": 3.8e+18, "conduction_bottom_at": "Γ", "distance_to_the_next_conduction_band_eV": 3.93, "hole_mass_mₑ": 0.94, "hole_masses_by_direction_mₑ": {"along b": 0.6, "along c": 0.67, "normal to the bc plane": 48}, "hole_density_of_states_mass_mₑ": 1.8, "effective_density_of_valence_states_at_300_K_per_cm3": 6.3e+19, "valence_top_at": "Γ", "distance_to_the_next_valence_band_eV": 0.3}, "structure": {"cell": {"a": 13.805, "b": 8.098, "c": 8.124, "beta": 126.07}, "sites": [["Cs", "4i", 0.2497, 0, 0.7597], ["Sn", "2a", 0, 0, 0], ["I", "8j", 0.0076, 0.2497, 0.2567], ["Br", "4i", 0.2372, 0, 0.2238]], "relaxed_in": "r²SCAN+rVV10", "starting_structure": "a calculated one from the Alexandria database"}, "ground_state": {"method": "r²SCAN+rVV10", "program": "dft", "energy_above_hull_meV_per_atom": 9, "magnetic_order": "none"}, "notes_on_the_results": {"notes": ["The gap of these bands, 0.49 eV, is well under HSE06's with spin–orbit coupling, 0.96, so a light band's mass is probably too light.", "The remaining notes are on the crystal's structure and ground state.", "In r²SCAN+rVV10, a gap as narrow as this crystal's is often half the real one, or less."], "on_the_method": {"known_error": "These bands' gap is far from HSE06's, which our tests don't cover, and a light band's mass can then be off by a factor of two or more."}}, "run_times": {"this_property": ["r²SCAN+rVV10 single point with band energies, 6 runs (9 atoms, 4×4×4 k-mesh): from 10 s (bands at 256 k-points) to 30 s (bands at 199 k-points) on 16 vCPUs, summing to 1.9 min.", "BoltzTraP2, band interpolation and Boltzmann transport (9 atoms, 5 bands, 572 irreducible k-points): 17 s on 4 vCPUs (AMD EPYC).", "Together these used 32 vCPU-minutes."]}}